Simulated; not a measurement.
{"material": "VPd₃ on 4H-SiC(0001)", "family": "contacts to silicon carbide", "design": {"semiconductor": "4H-SiC", "face": "(0001)", "contact": "VPd3"}, "name": "VPd₃ on 4H-SiC(0001)", "semiconductor": "4H-SiC", "semiconductor_face": "(0001)", "contact": "VPd3", "contact_structure": "relaxed from COD 2311010", "contact_space_group": "I4/mmm", "spin": "none, so any magnetic order is left out", "terminating_element": null, "segregated_element": null, "method": "Periodic cells of alternating semiconductor and contact, each with two interfaces and its own orientation of the contact, which takes the strain. The learned potential PET-MAD chose each cell's endings and arrangement. Our DFT code then relaxed all but the semiconductor's middle in r²SCAN (PAW, 480 eV). A barrier joins r²SCAN's Fermi level to the bulk's HSE06 band edges through the electrostatic potential in that middle, with spin–orbit coupling in the valence edge. It is the named face's, and the interface energy is the mean of that face's and the opposite one's. The interface energy is against the bulk semiconductor and the strained contact, whose strain energy is the learned potential's, at the chemical potentials given, which are in the middle of any range that is left free, and against the pure element for any added atoms. That with no reservoir has each cell at the potentials that favour it least, of those that the two crystals allow. A relaxation has settled once its forces are under 0.12 eV/Å and the next step promises under 0.03 eV, or once they are under 0.35 eV/Å and two steps have gained under 0.03 eV.", "check_against_measurements": {"summary": "This method failed its comparison with measurements on such contacts. Against 8 published barriers of cleanly laid or reacted contacts on bare 6H-SiC, it was 0.39 eV off (root mean square), and 0.18 eV too high on average. Seven more, on oxygen-covered 3C-SiC, were 0.71 eV too low. Over all 15, the difference between two contacts was 0.51 eV off, which is worse than the 0.41 eV of predicting none, and had the right sign in only 12 of 23 pairs that differ by 0.2 eV or more. Most compounds, and interface energies, are unchecked. The calculated gaps are 0.11 to 0.14 eV under the measured ones in Hara's thesis (Kyoto University). So these values are this method's, and aren't known to be a real contact's.", "properties": {}}, "notes": ["on this polar face the barrier is rough, as the potential's slope in the semiconductor's middle is followed in a straight line to the face", "every interface is clean and at 0 K; the search lets the outer 3 to 4 Å of each crystal mix, which for a reactive metal can take up most or all of the contact, as that may be only 11 Å thick", "the search is short and can miss the lowest arrangement, and the barriers have no image lowering or band bending", "the k-mesh is shifted to leave out the zone's centre, so states at a band's very edge aren't sampled; a negative barrier means that the Fermi level lies in the band, and its size is rough", "VASP supplied the band edges' small steps from the k-mesh to the true extrema, and the spin–orbit shift", "the search could add or remove outer atoms, so the element that meets the contact needn't be the one that usually ends this face"], "electron_barrier_eV": 1.63, "hole_barrier_eV": 1.51, "hse06_band_gap_eV": 3.14, "interface_energy_J_per_m2": 0.93, "interface_energy_with_no_reservoir_J_per_m2": 1.48, "values_are": "means over the cells", "cells_without_a_result": 0, "barrier_standard_error_eV": 0.16, "barrier_standard_error_is": "from the 0.27 eV by which such a contact's cells usually scatter", "chemical_potentials_against_the_elements_eV": {"Si": -0.36, "C": -0.36, "V": -0.49, "Pd": -0.16}, "cells": [{"contact_face": "(112)", "contact_strains_percent": [-1.9, -2.5], "area_angstrom2": 49.2, "formula": "C54Pd36Si60V9", "electron_barrier_eV": 1.55, "hole_barrier_eV": 1.58, "interface_energy_J_per_m2": 0.94, "rough_electron_barrier_at_the_opposite_face_eV": 1.23, "k_mesh": [6, 4, 1], "largest_force_eV_per_angstrom": 0.058, "relaxation_settled": true, "thickest_mixed_layer_angstrom": 0.0, "contact_atoms": 45, "contact_atoms_over_3.6_angstrom_from_the_semiconductors": 30, "structure_from_the_learned_potential": {"lattice_angstrom": [[0.0, 5.327, 0.0], [-9.227, 0.0, 0.0], [2.196, -0.47, 37.751]], "species": ["V", "V", "Pd", "Pd", "Pd", "Pd", "Pd", "Pd", "Pd", "Pd", "Pd", "Pd", "Pd", "Si", "Si", "Si", "Si", "Si", "Si", "C", "C", "C", "C", "C", "C", "Si", "Si", "Si", "Si", "Si", "Si", "C", "C", "C", "C", "C", "C", "Si", "Si", "Si", "Si", "Si", "Si", "C", "C", "C", "C", "C", "C", "Si", "Si", "Si", "Si", "Si", "Si", "C", "C", "C", "C", "C", "C", "Si", "Si", "Si", "Si", "Si", "Si", "C", "C", "C", "C", "C", "C", "Si", "Si", "Si", "Si", "Si", "Si", "C", "C", "C", "C", "C", "C", "Si", "Si", "Si", "Si", "Si", "Si", "C", "C", "C", "C", "C", "C", "Si", "Si", "Si", "Si", "Si", "Si", "C", "C", "C", "C", "C", "C", "Si", "Si", "Si", "Si", "Si", "Si", "C", "C", "C", "C", "C", "C", "Si", "Si", "Si", "Si", "Si", "Si", "Pd", "Pd", "Pd", "Pd", "Pd", "Pd", "Pd", "V", "Pd", "Pd", "Pd", "Pd", "Pd", "Pd", "V", "V", "V", "V", "Pd", "Pd", "Pd", "Pd", "Pd", "Pd", "V", "V", "Pd", "Pd", "Pd", "Pd", "Pd", "Pd"], "cartesian_positions_angstrom": [[-5.312, 3.222, -16.168], [-0.577, 3.337, -16.136], [-7.524, 4.701, -16.157], [-0.883, 0.671, -16.1], [-5.121, 0.722, -16.054], [-7.609, 2.021, -15.915], [-3.016, 4.286, -15.824], [-3.062, 1.443, -13.913], [-4.922, 4.584, -13.762], [-1.234, 4.593, -13.749], [-0.265, 1.964, -13.755], [-5.875, 1.946, -13.733], [-7.695, 4.102, -13.632], [-3.083, 5.022, -12.31], [-4.3, 2.807, -12.282], [-1.849, 2.809, -12.282], [-8.957, 0.175, -12.224], [-6.423, 0.167, -12.224], [-7.688, 2.302, -12.209], [-3.08, -0.0, -10.425], [-4.609, 2.661, -10.409], [-1.543, 2.662, -10.409], [-9.227, 5.325, -10.371], [-6.156, 5.324, -10.37], [-7.69, 2.655, -10.362], [-1.542, 4.439, -9.775], [-3.077, 1.77, -9.777], [-4.613, 4.437, -9.773], [-6.142, 1.776, -9.754], [-0.011, 1.777, -9.754], [-7.691, 4.431, -9.746], [-1.541, 4.437, -7.887], [-3.076, 1.767, -7.889], [-4.613, 4.437, -7.886], [-0.008, 1.777, -7.874], [-6.146, 1.777, -7.874], [-7.691, 4.436, -7.868], [-3.076, 3.546, -7.248], [-7.69, 0.89, -7.24], [-1.541, 0.883, -7.241], [-4.611, 0.884, -7.24], [-9.231, 3.551, -7.236], [-6.149, 3.551, -7.236], [-9.229, 3.552, -5.349], [-1.539, 0.886, -5.352], [-6.15, 3.552, -5.348], [-7.69, 0.889, -5.351], [-3.076, 3.549, -5.355], [-4.612, 0.886, -5.351], [-7.69, 4.44, -4.722], [-9.228, 1.775, -4.722], [-4.612, 4.438, -4.722], [-6.151, 1.775, -4.722], [-1.539, 4.438, -4.722], [-3.076, 1.774, -4.723], [-7.69, 4.44, -2.836], [-9.227, 1.776, -2.836], [-4.614, 4.44, -2.836], [-6.152, 1.776, -2.836], [-1.538, 4.44, -2.836], [-3.076, 1.776, -2.836], [-6.152, 5.327, -2.205], [-7.69, 2.664, -2.205], [-3.076, 5.327, -2.205], [-4.614, 2.664, -2.205], [0.0, 0.0, -2.205], [-1.538, 2.664, -2.205], [-6.152, 5.327, -0.312], [-7.69, 2.664, -0.312], [-3.076, 5.327, -0.312], [-4.614, 2.664, -0.312], [0.0, 0.0, -0.312], [-1.538, 2.664, -0.312], [-7.69, 4.44, 0.312], [-9.227, 1.776, 0.312], [-4.614, 4.44, 0.312], [-6.152, 1.776, 0.312], [-1.538, 4.44, 0.312], [-3.076, 1.776, 0.312], [-7.69, 4.44, 2.199], [-9.227, 1.776, 2.199], [-4.614, 4.44, 2.199], [-6.152, 1.776, 2.199], [-1.538, 4.44, 2.199], [-3.076, 1.776, 2.199], [-9.227, 3.552, 2.83], [-1.538, 0.888, 2.83], [-6.152, 3.552, 2.83], [-7.69, 0.888, 2.83], [-3.076, 3.552, 2.83], [-4.614, 0.888, 2.83], [-9.227, 3.552, 4.723], [-1.54, 0.891, 4.727], [-6.151, 3.552, 4.726], [-7.686, 0.89, 4.727], [-3.075, 3.553, 4.726], [-4.612, 0.886, 4.729], [-7.692, 4.441, 5.347], [-9.226, 1.775, 5.346], [-4.614, 4.434, 5.351], [-6.146, 1.779, 5.353], [-1.534, 4.442, 5.347], [-3.079, 1.78, 5.351], [-7.695, 4.445, 7.236], [-9.226, 1.774, 7.236], [-1.531, 4.443, 7.236], [-4.614, 4.432, 7.246], [-3.081, 1.783, 7.247], [-6.144, 1.784, 7.25], [-3.072, 5.328, 7.849], [-6.156, 5.327, 7.857], [-1.533, 2.666, 7.858], [-7.693, 2.67, 7.859], [-9.227, 5.332, 7.882], [-4.61, 2.667, 7.904], [-3.074, 5.325, 9.725], [-6.16, 5.324, 9.739], [-7.694, 2.669, 9.745], [-1.536, 2.659, 9.752], [-0.006, 5.33, 9.811], [-4.61, 2.663, 9.887], [-6.191, 1.753, 10.412], [-1.561, 4.43, 10.418], [-4.611, 4.49, 10.417], [-3.039, 1.739, 10.424], [-9.22, 1.804, 10.438], [-7.68, 4.429, 10.446], [-9.133, 0.157, 12.516], [-9.18, 2.81, 12.597], [-4.558, 0.111, 12.616], [-6.789, 1.532, 12.67], [-2.279, 4.112, 12.675], [-2.31, 1.493, 12.679], [-6.84, 4.144, 12.681], [-4.562, 2.795, 12.728], [-0.745, 1.445, 14.957], [-5.31, 1.44, 14.94], [-5.333, 4.13, 14.95], [-0.723, 4.15, 14.963], [-3.027, 2.822, 14.963], [-7.625, 2.772, 15.009], [-7.685, 0.119, 14.948], [-3.029, 0.133, 15.004], [-6.162, 2.79, 17.148], [-1.517, 2.798, 17.159], [-1.525, 0.13, 17.18], [-6.146, 0.137, 17.166], [-8.466, 4.108, 17.268], [-3.831, 4.126, 17.246], [-8.461, 1.468, 17.273], [-3.828, 1.477, 17.216], [-4.517, 0.171, 19.497], [-9.204, 0.093, 19.503], [-9.163, 2.728, 19.638], [-4.562, 2.781, 19.48], [-6.84, 1.439, 19.459], [-2.217, 1.463, 19.436], [-6.875, 4.134, 19.421], [-2.218, 4.131, 19.484]]}, "structure_relaxed_in_r2scan": {"lattice_angstrom": [[0.0, 5.327, 0.0], [-9.227, 0.0, 0.0], [2.187, -0.537, 37.717]], "species": ["V", "V", "Pd", "Pd", "Pd", "Pd", "Pd", "Pd", "Pd", "Pd", "Pd", "Pd", "Pd", "Si", "Si", "Si", "Si", "Si", "Si", "C", "C", "C", "C", "C", "C", "Si", "Si", "Si", "Si", "Si", "Si", "C", "C", "C", "C", "C", "C", "Si", "Si", "Si", "Si", "Si", "Si", "C", "C", "C", "C", "C", "C", "Si", "Si", "Si", "Si", "Si", "Si", "C", "C", "C", "C", "C", "C", "Si", "Si", "Si", "Si", "Si", "Si", "C", "C", "C", "C", "C", "C", "Si", "Si", "Si", "Si", "Si", "Si", "C", "C", "C", "C", "C", "C", "Si", "Si", "Si", "Si", "Si", "Si", "C", "C", "C", "C", "C", "C", "Si", "Si", "Si", "Si", "Si", "Si", "C", "C", "C", "C", "C", "C", "Si", "Si", "Si", "Si", "Si", "Si", "C", "C", "C", "C", "C", "C", "Si", "Si", "Si", "Si", "Si", "Si", "Pd", "Pd", "Pd", "Pd", "Pd", "Pd", "Pd", "V", "Pd", "Pd", "Pd", "Pd", "Pd", "Pd", "V", "V", "V", "V", "Pd", "Pd", "Pd", "Pd", "Pd", "Pd", "V", "V", "Pd", "Pd", "Pd", "Pd", "Pd", "Pd"], "cartesian_positions_angstrom": [[-5.288, 3.281, -16.137], [-0.556, 3.41, -16.105], [-7.524, 4.771, -16.152], [-0.89, 0.729, -16.11], [-5.145, 0.772, -16.06], [-7.604, 2.077, -15.91], [-3.017, 4.385, -15.827], [-3.065, 1.425, -13.859], [-4.924, 4.592, -13.782], [-1.228, 4.587, -13.778], [-0.271, 1.953, -13.755], [-5.876, 1.95, -13.731], [-7.703, 4.079, -13.643], [-3.078, 5.013, -12.294], [-4.303, 2.816, -12.278], [-1.844, 2.821, -12.28], [-8.964, 0.152, -12.224], [-6.42, 0.149, -12.227], [-7.69, 2.294, -12.216], [-3.078, -0.004, -10.416], [-4.606, 2.659, -10.405], [-1.543, 2.659, -10.407], [-9.224, 5.319, -10.37], [-6.156, 5.319, -10.374], [-7.689, 2.645, -10.368], [-1.541, 4.433, -9.772], [-3.075, 1.767, -9.774], [-4.612, 4.434, -9.772], [-6.14, 1.771, -9.759], [-0.009, 1.77, -9.757], [-7.69, 4.425, -9.751], [-1.54, 4.434, -7.882], [-3.076, 1.767, -7.883], [-4.613, 4.434, -7.882], [-0.006, 1.773, -7.873], [-6.146, 1.773, -7.874], [-7.69, 4.43, -7.868], [-3.076, 3.544, -7.248], [-7.69, 0.884, -7.245], [-1.541, 0.881, -7.242], [-4.611, 0.881, -7.243], [-9.231, 3.547, -7.24], [-6.149, 3.547, -7.24], [-9.229, 3.548, -5.349], [-1.539, 0.883, -5.35], [-6.151, 3.548, -5.349], [-7.69, 0.885, -5.352], [-3.076, 3.547, -5.353], [-4.613, 0.883, -5.35], [-7.69, 4.437, -4.724], [-9.228, 1.772, -4.724], [-4.613, 4.436, -4.723], [-6.151, 1.772, -4.724], [-1.539, 4.436, -4.723], [-3.076, 1.772, -4.723], [-7.69, 4.44, -2.836], [-9.227, 1.776, -2.836], [-4.614, 4.44, -2.836], [-6.152, 1.776, -2.836], [-1.538, 4.44, -2.836], [-3.076, 1.776, -2.836], [-6.152, 5.327, -2.205], [-7.69, 2.664, -2.205], [-3.076, 5.327, -2.205], [-4.614, 2.664, -2.205], [0.0, 0.0, -2.205], [-1.538, 2.664, -2.205], [-6.152, 5.327, -0.312], [-7.69, 2.664, -0.312], [-3.076, 5.327, -0.312], [-4.614, 2.664, -0.312], [0.0, 0.0, -0.312], [-1.538, 2.664, -0.312], [-7.69, 4.44, 0.312], [-9.227, 1.776, 0.312], [-4.614, 4.44, 0.312], [-6.152, 1.776, 0.312], [-1.538, 4.44, 0.312], [-3.076, 1.776, 0.312], [-7.69, 4.44, 2.199], [-9.227, 1.776, 2.199], [-4.614, 4.44, 2.199], [-6.152, 1.776, 2.199], [-1.538, 4.44, 2.199], [-3.076, 1.776, 2.199], [-9.227, 3.552, 2.83], [-1.538, 0.888, 2.83], [-6.152, 3.552, 2.83], [-7.69, 0.888, 2.83], [-3.076, 3.552, 2.83], [-4.614, 0.888, 2.83], [-9.226, 3.556, 4.721], [-1.54, 0.896, 4.724], [-6.152, 3.558, 4.725], [-7.684, 0.895, 4.725], [-3.074, 3.559, 4.724], [-4.612, 0.89, 4.727], [-7.691, 4.449, 5.349], [-9.225, 1.779, 5.346], [-4.613, 4.439, 5.354], [-6.144, 1.786, 5.354], [-1.533, 4.448, 5.347], [-3.08, 1.787, 5.352], [-7.691, 4.456, 7.235], [-9.223, 1.781, 7.23], [-1.531, 4.453, 7.232], [-4.612, 4.442, 7.247], [-3.08, 1.794, 7.244], [-6.139, 1.794, 7.248], [-3.071, 5.34, 7.853], [-6.151, 5.341, 7.864], [-1.53, 2.676, 7.852], [-7.689, 2.679, 7.855], [-9.226, 5.34, 7.885], [-4.608, 2.678, 7.913], [-3.069, 5.346, 9.72], [-6.15, 5.347, 9.737], [-7.687, 2.686, 9.728], [-1.527, 2.678, 9.729], [-0.001, 5.344, 9.822], [-4.604, 2.682, 9.896], [-6.195, 1.774, 10.43], [-1.568, 4.439, 10.421], [-4.602, 4.513, 10.423], [-3.02, 1.762, 10.431], [-9.216, 1.828, 10.418], [-7.662, 4.441, 10.444], [-9.141, 0.093, 12.564], [-9.186, 2.744, 12.6], [-4.564, 0.067, 12.651], [-6.812, 1.467, 12.69], [-2.28, 4.064, 12.662], [-2.311, 1.453, 12.69], [-6.856, 4.08, 12.664], [-4.574, 2.746, 12.619], [-0.754, 1.424, 14.953], [-5.301, 1.428, 14.905], [-5.34, 4.095, 14.929], [-0.712, 4.12, 14.941], [-3.021, 2.809, 14.975], [-7.623, 2.741, 15.031], [-7.708, 0.081, 14.916], [-3.048, 0.103, 14.934], [-6.166, 2.768, 17.139], [-1.522, 2.783, 17.167], [-1.552, 0.092, 17.143], [-6.171, 0.117, 17.122], [-8.491, 4.085, 17.265], [-3.86, 4.108, 17.243], [-8.494, 1.439, 17.282], [-3.848, 1.452, 17.197], [-4.517, 0.147, 19.472], [-9.209, 0.081, 19.478], [-9.156, 2.679, 19.687], [-4.557, 2.76, 19.485], [-6.834, 1.419, 19.432], [-2.218, 1.443, 19.406], [-6.89, 4.11, 19.398], [-2.212, 4.109, 19.463]]}}, {"contact_face": "(001)", "contact_strains_percent": [1.9, -1.9], "area_angstrom2": 73.7, "formula": "C72Pd56Si80V15", "electron_barrier_eV": 1.74, "hole_barrier_eV": 1.4, "interface_energy_J_per_m2": 1.07, "rough_electron_barrier_at_the_opposite_face_eV": 1.5, "k_mesh": [6, 2, 1], "largest_force_eV_per_angstrom": 0.081, "relaxation_settled": true, "thickest_mixed_layer_angstrom": 0.1, "contact_atoms": 71, "contact_atoms_over_3.6_angstrom_from_the_semiconductors": 50, "structure_from_the_learned_potential": {"lattice_angstrom": [[0.0, 5.327, 0.0], [-13.841, -2.664, 0.0], [-6.498, -1.182, 35.974]], "species": ["V", "V", "V", "V", "V", "Pd", "Pd", "Pd", "Pd", "Pd", "Pd", "Pd", "Pd", "Pd", "Pd", "Pd", "Pd", "Pd", "Pd", "Pd", "Si", "Pd", "Si", "Si", "Si", "Si", "Si", "Si", "Si", "C", "C", "C", "C", "C", "C", "C", "C", "C", "Si", "Si", "Si", "Si", "Si", "Si", "Si", "Si", "Si", "C", "C", "C", "C", "C", "C", "C", "C", "C", "Si", "Si", "Si", "Si", "Si", "Si", "Si", "Si", "Si", "C", "C", "C", "C", "C", "C", "C", "C", "C", "Si", "Si", "Si", "Si", "Si", "Si", "Si", "Si", "Si", "C", "C", "C", "C", "C", "C", "C", "C", "C", "Si", "Si", "Si", "Si", "Si", "Si", "Si", "Si", "Si", "C", "C", "C", "C", "C", "C", "C", "C", "C", "Si", "Si", "Si", "Si", "Si", "Si", "Si", "Si", "Si", "C", "C", "C", "C", "C", "C", "C", "C", "C", "Si", "Si", "Si", "Si", "Si", "Si", "Si", "Si", "Si", "C", "C", "C", "C", "C", "C", "C", "C", "C", "Si", "Si", "Si", "Si", "Si", "Si", "Si", "Si", "Si", "C", "C", "C", "C", "C", "C", "C", "C", "C", "Si", "Si", "Si", "Si", "Si", "Si", "Si", "Si", "Si", "Pd", "Pd", "Pd", "Pd", "Pd", "Pd", "Pd", "Pd", "Pd", "Pd", "V", "Pd", "Pd", "Pd", "Pd", "Pd", "V", "V", "V", "V", "Pd", "Pd", "Pd", "Pd", "Pd", "Pd", "Pd", "Pd", "Pd", "Pd", "V", "V", "V", "V", "V", "Pd", "Pd", "Pd", "Pd", "Pd", "Pd", "Pd", "Pd", "Pd", "Pd", "Pd", "Pd", "Pd", "Pd", "Pd"], "cartesian_positions_angstrom": [[-9.614, 1.636, -13.769], [-1.071, 4.364, -13.728], [-4.003, 1.648, -13.714], [-6.818, -1.037, -13.691], [-12.324, -1.037, -13.615], [-1.149, 1.457, -13.54], [-12.236, 1.748, -13.525], [-9.641, -1.271, -13.5], [-4.339, 4.43, -13.473], [-6.508, 1.759, -13.43], [-2.462, 3.205, -12.133], [-8.33, 0.434, -12.016], [-13.628, 0.339, -11.638], [-11.012, 0.228, -11.6], [-13.609, -2.312, -11.448], [-2.995, 0.525, -11.477], [-7.811, 3.036, -11.242], [-4.912, 2.578, -11.189], [-5.812, -0.127, -11.188], [-10.721, 2.828, -11.197], [-12.417, 1.657, -9.918], [-1.591, 4.187, -9.812], [-4.098, 4.382, -9.771], [-9.166, 1.582, -9.775], [-6.492, 1.655, -9.755], [-0.514, 1.795, -9.742], [-2.918, 2.074, -9.689], [-10.243, -0.796, -9.699], [-7.77, -0.572, -9.664], [-12.314, 1.741, -7.982], [-4.566, 4.447, -7.9], [-0.026, 1.761, -7.903], [-6.183, 1.782, -7.885], [-10.734, -0.888, -7.888], [-9.234, 1.782, -7.87], [-3.098, 1.792, -7.827], [-7.661, -0.87, -7.815], [-1.544, 4.434, -7.726], [-12.311, -1.792, -7.343], [-4.622, 0.891, -7.272], [-6.114, 3.564, -7.277], [-0.016, 3.543, -7.263], [-10.777, 0.893, -7.27], [-1.558, 0.868, -7.22], [-9.206, 3.549, -7.224], [-7.699, 0.905, -7.198], [-3.059, 3.56, -7.177], [-1.54, 0.897, -5.328], [-12.304, -1.786, -5.41], [-13.824, 0.879, -5.354], [-9.224, -1.779, -5.342], [-10.771, 0.89, -5.371], [-6.14, 3.555, -5.37], [-7.692, 0.895, -5.325], [-3.085, 3.548, -5.303], [-4.622, 0.886, -5.364], [-13.836, -0.891, -4.732], [-10.775, -0.892, -4.739], [-12.306, 1.775, -4.733], [-7.681, -0.89, -4.721], [-9.235, 1.774, -4.716], [-4.614, 4.443, -4.717], [-6.146, 1.782, -4.722], [-1.531, 4.437, -4.724], [-3.08, 1.773, -4.714], [-13.841, -0.888, -2.836], [-10.765, -0.888, -2.836], [-12.303, 1.776, -2.836], [-7.69, -0.888, -2.836], [-9.227, 1.776, -2.836], [-4.614, 4.44, -2.836], [-6.152, 1.776, -2.836], [-1.538, 4.44, -2.836], [-3.076, 1.776, -2.836], [-12.303, 0.0, -2.205], [-9.227, 0.0, -2.205], [-10.765, 2.664, -2.205], [-6.152, 0.0, -2.205], [-7.69, 2.664, -2.205], [-3.076, 0.0, -2.205], [-4.614, 2.664, -2.205], [0.0, 0.0, -2.205], [-1.538, 2.664, -2.205], [-12.303, 0.0, -0.312], [-9.227, 0.0, -0.312], [-10.765, 2.664, -0.312], [-6.152, 0.0, -0.312], [-7.69, 2.664, -0.312], [-3.076, 0.0, -0.312], [-4.614, 2.664, -0.312], [0.0, 0.0, -0.312], [-1.538, 2.664, -0.312], [-13.841, -0.888, 0.312], [-10.765, -0.888, 0.312], [-12.303, 1.776, 0.312], [-7.69, -0.888, 0.312], [-9.227, 1.776, 0.312], [-4.614, 4.44, 0.312], [-6.152, 1.776, 0.312], [-1.538, 4.44, 0.312], [-3.076, 1.776, 0.312], [-13.841, -0.888, 2.199], [-10.765, -0.888, 2.199], [-12.303, 1.776, 2.199], [-7.69, -0.888, 2.199], [-9.227, 1.776, 2.199], [-4.614, 4.44, 2.199], [-6.152, 1.776, 2.199], [-1.538, 4.44, 2.199], [-3.076, 1.776, 2.199], [-1.538, 0.888, 2.83], [-12.303, -1.776, 2.83], [-13.841, 0.888, 2.83], [-9.227, -1.776, 2.83], [-10.765, 0.888, 2.83], [-6.152, 3.552, 2.83], [-7.69, 0.888, 2.83], [-3.076, 3.552, 2.83], [-4.614, 0.888, 2.83], [-1.537, 0.889, 4.728], [-12.303, -1.774, 4.728], [-13.841, 0.889, 4.727], [-9.227, -1.774, 4.727], [-10.766, 0.889, 4.725], [-6.151, 3.553, 4.727], [-7.689, 0.89, 4.725], [-3.075, 3.553, 4.728], [-4.613, 0.89, 4.726], [-13.841, -0.887, 5.351], [-10.765, -0.885, 5.349], [-12.303, 1.776, 5.35], [-7.689, -0.885, 5.349], [-9.227, 1.776, 5.348], [-4.614, 4.442, 5.349], [-6.151, 1.776, 5.348], [-1.537, 4.44, 5.351], [-3.075, 1.777, 5.35], [-10.764, -0.884, 7.242], [-9.227, 1.776, 7.24], [-4.614, 4.444, 7.242], [-12.303, 1.776, 7.243], [-6.152, 1.776, 7.24], [-3.076, 1.777, 7.243], [-7.689, -0.884, 7.242], [-13.841, -0.886, 7.245], [-1.538, 4.441, 7.245], [-10.764, 2.668, 7.862], [-7.69, 2.668, 7.861], [-4.615, 2.668, 7.864], [-13.84, 2.666, 7.869], [-1.538, 2.665, 7.871], [-6.152, -0.0, 7.873], [-12.302, -0.001, 7.873], [-3.077, 0.0, 7.873], [-9.227, -0.0, 7.872], [-10.762, 2.668, 9.76], [-4.62, 2.668, 9.764], [-7.692, 2.67, 9.763], [-13.837, 2.665, 9.777], [-1.544, 2.662, 9.783], [-3.075, -0.003, 9.785], [-12.305, -0.004, 9.787], [-6.152, 0.001, 9.788], [-9.23, 0.001, 9.788], [-9.229, 1.786, 10.393], [-6.153, 1.787, 10.392], [-12.293, 1.776, 10.4], [-3.086, 1.774, 10.408], [-1.537, 4.439, 10.426], [-13.84, -0.891, 10.438], [-4.62, 4.422, 10.455], [-7.691, -0.898, 10.455], [-10.759, -0.909, 10.459], [-9.107, -0.911, 12.557], [-6.361, -0.935, 12.565], [-11.871, -0.791, 12.625], [-3.6, 4.548, 12.648], [-0.776, 1.678, 12.69], [-0.84, 4.341, 12.693], [-3.556, 1.884, 12.717], [-11.902, 1.874, 12.721], [-6.333, 1.734, 12.733], [-9.129, 1.757, 12.739], [-7.731, 3.167, 14.606], [-7.732, 0.388, 14.584], [-10.499, 3.167, 14.597], [-4.975, 3.16, 14.599], [-13.251, 0.446, 14.608], [-2.198, 0.44, 14.602], [-10.517, 0.419, 14.65], [-13.26, -2.186, 14.652], [-4.953, 0.42, 14.652], [-2.199, 3.133, 14.648], [-0.811, 1.788, 16.537], [-11.878, 1.794, 16.561], [-6.366, 1.789, 16.517], [-3.573, 4.45, 16.576], [-9.11, -0.876, 16.57], [-0.811, 4.449, 16.55], [-11.877, -0.87, 16.588], [-6.354, -0.878, 16.583], [-3.577, 1.79, 16.53], [-9.115, 1.787, 16.516], [-4.965, 3.101, 18.456], [-2.184, 0.454, 18.48], [-10.487, 3.116, 18.485], [-7.745, 0.471, 18.49], [-13.283, 0.462, 18.473], [-2.168, 3.081, 18.497], [-13.31, -2.2, 18.489], [-7.756, 3.08, 18.508], [-4.966, 0.509, 18.461], [-10.45, 0.48, 18.502], [-3.58, 1.768, 20.47], [-0.788, 4.414, 20.453], [-9.11, 1.783, 20.541], [-6.319, -0.872, 20.347], [-11.926, -0.835, 20.378], [-3.59, 4.445, 20.339], [-0.822, 1.759, 20.517], [-9.145, -0.901, 20.464], [-6.325, 1.787, 20.486], [-11.871, 1.821, 20.388]]}, "structure_relaxed_in_r2scan": {"lattice_angstrom": [[0.0, 5.327, 0.0], [-13.841, -2.664, 0.0], [-6.497, -1.16, 35.949]], "species": ["V", "V", "V", "V", "V", "Pd", "Pd", "Pd", "Pd", "Pd", "Pd", "Pd", "Pd", "Pd", "Pd", "Pd", "Pd", "Pd", "Pd", "Pd", "Si", "Pd", "Si", "Si", "Si", "Si", "Si", "Si", "Si", "C", "C", "C", "C", "C", "C", "C", "C", "C", "Si", "Si", "Si", "Si", "Si", "Si", "Si", "Si", "Si", "C", "C", "C", "C", "C", "C", "C", "C", "C", "Si", "Si", "Si", "Si", "Si", "Si", "Si", "Si", "Si", "C", "C", "C", "C", "C", "C", "C", "C", "C", "Si", "Si", "Si", "Si", "Si", "Si", "Si", "Si", "Si", "C", "C", "C", "C", "C", "C", "C", "C", "C", "Si", "Si", "Si", "Si", "Si", "Si", "Si", "Si", "Si", "C", "C", "C", "C", "C", "C", "C", "C", "C", "Si", "Si", "Si", "Si", "Si", "Si", "Si", "Si", "Si", "C", "C", "C", "C", "C", "C", "C", "C", "C", "Si", "Si", "Si", "Si", "Si", "Si", "Si", "Si", "Si", "C", "C", "C", "C", "C", "C", "C", "C", "C", "Si", "Si", "Si", "Si", "Si", "Si", "Si", "Si", "Si", "C", "C", "C", "C", "C", "C", "C", "C", "C", "Si", "Si", "Si", "Si", "Si", "Si", "Si", "Si", "Si", "Pd", "Pd", "Pd", "Pd", "Pd", "Pd", "Pd", "Pd", "Pd", "Pd", "V", "Pd", "Pd", "Pd", "Pd", "Pd", "V", "V", "V", "V", "Pd", "Pd", "Pd", "Pd", "Pd", "Pd", "Pd", "Pd", "Pd", "Pd", "V", "V", "V", "V", "V", "Pd", "Pd", "Pd", "Pd", "Pd", "Pd", "Pd", "Pd", "Pd", "Pd", "Pd", "Pd", "Pd", "Pd", "Pd"], "cartesian_positions_angstrom": [[-9.594, 1.565, -13.797], [-1.088, 4.332, -13.723], [-3.963, 1.655, -13.724], [-6.853, -0.991, -13.714], [-12.324, -0.984, -13.607], [-1.175, 1.436, -13.493], [-12.204, 1.751, -13.496], [-9.628, -1.328, -13.451], [-4.378, 4.414, -13.444], [-6.449, 1.749, -13.398], [-2.48, 3.204, -12.091], [-8.341, 0.462, -11.998], [-13.632, 0.36, -11.625], [-11.014, 0.227, -11.568], [-13.571, -2.298, -11.452], [-3.011, 0.524, -11.476], [-7.816, 3.064, -11.267], [-4.947, 2.623, -11.193], [-5.795, -0.086, -11.188], [-10.723, 2.812, -11.178], [-12.442, 1.668, -9.903], [-1.565, 4.214, -9.796], [-4.069, 4.394, -9.753], [-9.147, 1.58, -9.772], [-6.524, 1.661, -9.743], [-0.53, 1.776, -9.754], [-2.928, 2.093, -9.699], [-10.226, -0.82, -9.69], [-7.729, -0.562, -9.661], [-12.312, 1.733, -7.986], [-4.566, 4.449, -7.899], [-0.031, 1.763, -7.916], [-6.188, 1.786, -7.885], [-10.729, -0.892, -7.889], [-9.232, 1.771, -7.869], [-3.102, 1.8, -7.836], [-7.659, -0.868, -7.815], [-1.548, 4.438, -7.716], [-12.317, -1.796, -7.348], [-4.623, 0.895, -7.272], [-6.112, 3.566, -7.273], [-0.018, 3.542, -7.263], [-10.777, 0.889, -7.267], [-1.56, 0.873, -7.22], [-9.204, 3.542, -7.224], [-7.694, 0.901, -7.186], [-3.064, 3.563, -7.173], [-1.543, 0.9, -5.327], [-12.304, -1.788, -5.409], [-13.825, 0.879, -5.352], [-9.223, -1.781, -5.342], [-10.77, 0.886, -5.367], [-6.141, 3.552, -5.364], [-7.695, 0.894, -5.319], [-3.087, 3.548, -5.301], [-4.624, 0.887, -5.362], [-13.836, -0.891, -4.734], [-10.775, -0.894, -4.74], [-12.305, 1.773, -4.735], [-7.681, -0.891, -4.722], [-9.236, 1.773, -4.716], [-4.615, 4.443, -4.717], [-6.146, 1.781, -4.722], [-1.533, 4.438, -4.726], [-3.083, 1.775, -4.714], [-13.841, -0.888, -2.836], [-10.765, -0.888, -2.836], [-12.303, 1.776, -2.836], [-7.69, -0.888, -2.836], [-9.227, 1.776, -2.836], [-4.614, 4.44, -2.836], [-6.152, 1.776, -2.836], [-1.538, 4.44, -2.836], [-3.076, 1.776, -2.836], [-12.303, 0.0, -2.205], [-9.227, 0.0, -2.205], [-10.765, 2.664, -2.205], [-6.152, 0.0, -2.205], [-7.69, 2.664, -2.205], [-3.076, 0.0, -2.205], [-4.614, 2.664, -2.205], [0.0, 0.0, -2.205], [-1.538, 2.664, -2.205], [-12.303, 0.0, -0.312], [-9.227, 0.0, -0.312], [-10.765, 2.664, -0.312], [-6.152, 0.0, -0.312], [-7.69, 2.664, -0.312], [-3.076, 0.0, -0.312], [-4.614, 2.664, -0.312], [0.0, 0.0, -0.312], [-1.538, 2.664, -0.312], [-13.841, -0.888, 0.312], [-10.765, -0.888, 0.312], [-12.303, 1.776, 0.312], [-7.69, -0.888, 0.312], [-9.227, 1.776, 0.312], [-4.614, 4.44, 0.312], [-6.152, 1.776, 0.312], [-1.538, 4.44, 0.312], [-3.076, 1.776, 0.312], [-13.841, -0.888, 2.199], [-10.765, -0.888, 2.199], [-12.303, 1.776, 2.199], [-7.69, -0.888, 2.199], [-9.227, 1.776, 2.199], [-4.614, 4.44, 2.199], [-6.152, 1.776, 2.199], [-1.538, 4.44, 2.199], [-3.076, 1.776, 2.199], [-1.538, 0.888, 2.83], [-12.303, -1.776, 2.83], [-13.841, 0.888, 2.83], [-9.227, -1.776, 2.83], [-10.765, 0.888, 2.83], [-6.152, 3.552, 2.83], [-7.69, 0.888, 2.83], [-3.076, 3.552, 2.83], [-4.614, 0.888, 2.83], [-1.538, 0.884, 4.724], [-12.302, -1.78, 4.725], [-13.842, 0.884, 4.724], [-9.228, -1.78, 4.726], [-10.766, 0.884, 4.723], [-6.152, 3.548, 4.726], [-7.69, 0.884, 4.723], [-3.077, 3.548, 4.724], [-4.613, 0.884, 4.723], [-13.84, -0.892, 5.351], [-10.765, -0.891, 5.353], [-12.304, 1.77, 5.351], [-7.689, -0.891, 5.352], [-9.228, 1.769, 5.35], [-4.614, 4.437, 5.353], [-6.151, 1.769, 5.35], [-1.539, 4.435, 5.351], [-3.076, 1.771, 5.351], [-10.766, -0.896, 7.244], [-9.229, 1.763, 7.237], [-4.613, 4.432, 7.243], [-12.303, 1.764, 7.239], [-6.15, 1.764, 7.237], [-3.077, 1.766, 7.239], [-7.69, -0.896, 7.24], [-13.84, -0.897, 7.238], [-1.54, 4.43, 7.237], [-10.766, 2.654, 7.873], [-7.69, 2.652, 7.864], [-4.614, 2.655, 7.873], [-13.842, 2.652, 7.868], [-1.538, 2.652, 7.87], [-6.152, -0.012, 7.876], [-12.305, -0.011, 7.88], [-3.075, -0.009, 7.879], [-9.228, -0.013, 7.878], [-10.764, 2.651, 9.764], [-4.617, 2.654, 9.766], [-7.691, 2.65, 9.75], [-13.838, 2.651, 9.76], [-1.543, 2.651, 9.762], [-3.071, -0.009, 9.784], [-12.309, -0.011, 9.787], [-6.15, -0.009, 9.784], [-9.23, -0.01, 9.787], [-9.228, 1.774, 10.41], [-6.152, 1.774, 10.411], [-12.306, 1.767, 10.42], [-3.076, 1.767, 10.426], [-1.536, 4.422, 10.428], [-13.847, -0.908, 10.431], [-4.617, 4.412, 10.445], [-7.69, -0.919, 10.439], [-10.764, -0.921, 10.448], [-9.093, -0.9, 12.549], [-6.376, -0.923, 12.56], [-11.85, -0.753, 12.612], [-3.617, 4.58, 12.632], [-0.753, 1.685, 12.694], [-0.856, 4.348, 12.701], [-3.547, 1.914, 12.74], [-11.908, 1.909, 12.744], [-6.335, 1.745, 12.759], [-9.123, 1.767, 12.765], [-7.731, 3.186, 14.559], [-7.73, 0.389, 14.591], [-10.49, 3.212, 14.587], [-4.985, 3.202, 14.588], [-13.251, 0.452, 14.595], [-2.197, 0.448, 14.587], [-10.512, 0.451, 14.614], [-13.263, -2.176, 14.606], [-4.955, 0.452, 14.614], [-2.19, 3.144, 14.599], [-0.814, 1.801, 16.515], [-11.874, 1.814, 16.532], [-6.366, 1.81, 16.497], [-3.573, 4.468, 16.56], [-9.11, -0.854, 16.568], [-0.808, 4.464, 16.525], [-11.878, -0.85, 16.575], [-6.353, -0.857, 16.581], [-3.582, 1.808, 16.502], [-9.113, 1.812, 16.494], [-4.972, 3.123, 18.442], [-2.194, 0.458, 18.452], [-10.492, 3.135, 18.464], [-7.741, 0.492, 18.474], [-13.273, 0.49, 18.444], [-2.166, 3.092, 18.472], [-13.316, -2.195, 18.467], [-7.752, 3.091, 18.498], [-4.966, 0.53, 18.449], [-10.446, 0.508, 18.49], [-3.581, 1.775, 20.456], [-0.782, 4.418, 20.469], [-9.1, 1.797, 20.542], [-6.313, -0.854, 20.374], [-11.94, -0.804, 20.371], [-3.587, 4.454, 20.343], [-0.832, 1.765, 20.493], [-9.148, -0.889, 20.466], [-6.32, 1.804, 20.48], [-11.866, 1.859, 20.388]]}}, {"contact_face": "(001)", "contact_strains_percent": [-1.9, -5.6], "area_angstrom2": 41.0, "formula": "C40Pd31Si46V9", "electron_barrier_eV": 1.59, "hole_barrier_eV": 1.54, "interface_energy_J_per_m2": 0.78, "rough_electron_barrier_at_the_opposite_face_eV": 1.03, "k_mesh": [6, 4, 1], "largest_force_eV_per_angstrom": 0.103, "relaxation_settled": true, "thickest_mixed_layer_angstrom": 0.3, "contact_atoms": 40, "contact_atoms_over_3.6_angstrom_from_the_semiconductors": 24, "structure_from_the_learned_potential": {"lattice_angstrom": [[0.0, 5.327, 0.0], [-7.689, -2.664, 0.0], [-3.713, -3.572, 36.455]], "species": ["V", "V", "V", "Pd", "Pd", "Pd", "Pd", "Pd", "Pd", "Pd", "Pd", "Si", "Si", "Si", "Si", "Si", "C", "C", "C", "C", "C", "Si", "Si", "Si", "Si", "Si", "C", "C", "C", "C", "C", "Si", "Si", "Si", "Si", "Si", "C", "C", "C", "C", "C", "Si", "Si", "Si", "Si", "Si", "C", "C", "C", "C", "C", "Si", "Si", "Si", "Si", "Si", "C", "C", "C", "C", "C", "Si", "Si", "Si", "Si", "Si", "C", "C", "C", "C", "C", "Si", "Si", "Si", "Si", "Si", "C", "C", "C", "C", "C", "Si", "Si", "Si", "Si", "Si", "C", "C", "C", "C", "C", "Si", "Si", "Si", "Si", "Si", "Pd", "Pd", "Pd", "Pd", "Pd", "Si", "Pd", "Pd", "Pd", "V", "V", "V", "Pd", "Pd", "Pd", "Pd", "Pd", "Pd", "Pd", "Pd", "Pd", "V", "V", "V", "Pd", "Pd", "Pd", "Pd", "Pd", "Pd"], "cartesian_positions_angstrom": [[-7.722, -1.347, -13.705], [-2.59, 3.962, -13.634], [-5.155, 1.262, -13.624], [-7.707, 1.196, -13.475], [-2.529, 1.345, -13.338], [-5.204, -1.361, -13.32], [-7.501, -2.534, -11.342], [-3.4, -0.248, -11.308], [-4.327, 2.366, -11.293], [-1.509, 2.999, -11.29], [-6.291, 0.117, -11.176], [-4.877, -1.127, -9.763], [-2.741, 1.582, -9.761], [-1.532, 4.782, -9.77], [-6.051, 1.936, -9.721], [-0.198, 1.751, -9.708], [-4.63, -0.902, -7.896], [-3.061, 1.765, -7.889], [-1.53, 4.45, -7.889], [-6.149, 1.774, -7.859], [-7.695, -0.887, -7.838], [-3.073, 3.546, -7.28], [-4.602, 0.878, -7.265], [-7.693, 0.891, -7.244], [-6.156, -1.776, -7.219], [-1.539, 0.885, -7.205], [-1.538, 0.886, -5.332], [-6.151, -1.775, -5.341], [-7.691, 0.89, -5.354], [-3.076, 3.55, -5.375], [-4.61, 0.885, -5.368], [-7.69, -0.887, -4.714], [-4.609, -0.888, -4.723], [-6.15, 1.773, -4.721], [-1.541, 4.436, -4.719], [-3.078, 1.777, -4.722], [-7.69, -0.888, -2.836], [-4.614, -0.888, -2.836], [-6.152, 1.776, -2.836], [-1.538, 4.44, -2.836], [-3.076, 1.776, -2.836], [-6.152, 0.0, -2.205], [-3.076, 0.0, -2.205], [-4.614, 2.664, -2.205], [0.0, 0.0, -2.205], [-1.538, 2.664, -2.205], [-6.152, 0.0, -0.312], [-3.076, 0.0, -0.312], [-4.614, 2.664, -0.312], [0.0, 0.0, -0.312], [-1.538, 2.664, -0.312], [-7.69, -0.888, 0.312], [-4.614, -0.888, 0.312], [-6.152, 1.776, 0.312], [-1.538, 4.44, 0.312], [-3.076, 1.776, 0.312], [-7.69, -0.888, 2.199], [-4.614, -0.888, 2.199], [-6.152, 1.776, 2.199], [-1.538, 4.44, 2.199], [-3.076, 1.776, 2.199], [-1.538, 0.888, 2.83], [-6.152, -1.776, 2.83], [-7.69, 0.888, 2.83], [-3.076, 3.552, 2.83], [-4.614, 0.888, 2.83], [-1.538, 0.888, 4.726], [-6.151, -1.774, 4.726], [-7.69, 0.888, 4.728], [-3.074, 3.554, 4.726], [-4.613, 0.89, 4.725], [-7.69, -0.889, 5.351], [-4.613, -0.885, 5.346], [-6.152, 1.777, 5.348], [-1.537, 4.441, 5.354], [-3.074, 1.778, 5.349], [-4.612, -0.883, 7.235], [-6.152, 1.776, 7.239], [-3.073, 1.78, 7.239], [-7.69, -0.89, 7.244], [-1.538, 4.442, 7.25], [-4.612, 2.669, 7.855], [-6.152, -0.002, 7.866], [-3.08, 0.008, 7.87], [-7.686, 2.663, 7.878], [-1.536, 2.665, 7.876], [-4.61, 2.673, 9.75], [-6.155, -0.01, 9.766], [-7.678, 2.655, 9.792], [-3.091, 0.017, 9.779], [-1.536, 2.67, 9.786], [-6.125, 1.759, 10.389], [-1.548, 4.452, 10.4], [-4.617, -0.89, 10.426], [-7.689, -0.891, 10.433], [-3.089, 1.793, 10.437], [-5.298, 1.501, 12.627], [-2.149, -0.529, 12.677], [-2.644, 2.132, 12.753], [-4.883, -1.158, 12.774], [-7.646, -1.005, 12.815], [-7.598, 1.587, 13.013], [-3.734, 0.446, 14.725], [-1.167, 3.132, 14.816], [-6.341, 2.94, 14.788], [-6.261, 0.242, 14.957], [-3.757, 3.078, 14.961], [-1.192, 0.47, 15.025], [-2.454, 1.741, 16.882], [-7.591, 1.718, 16.906], [-5.028, -0.965, 16.892], [-2.475, -0.918, 16.886], [-7.58, -0.946, 16.905], [-5.019, 1.693, 16.865], [-3.746, 3.024, 18.899], [-1.172, 0.406, 18.916], [-6.317, 0.401, 18.917], [-6.308, -2.289, 18.907], [-3.744, 0.386, 18.908], [-1.176, 3.059, 18.907], [-5.03, 1.713, 20.953], [-2.453, -0.967, 20.89], [-7.59, -0.919, 20.986], [-5.031, -0.956, 20.884], [-2.458, 1.705, 20.953], [-7.589, 1.746, 20.98]]}, "structure_relaxed_in_r2scan": {"lattice_angstrom": [[0.0, 5.327, 0.0], [-7.689, -2.664, 0.0], [-3.782, -3.526, 36.415]], "species": ["V", "V", "V", "Pd", "Pd", "Pd", "Pd", "Pd", "Pd", "Pd", "Pd", "Si", "Si", "Si", "Si", "Si", "C", "C", "C", "C", "C", "Si", "Si", "Si", "Si", "Si", "C", "C", "C", "C", "C", "Si", "Si", "Si", "Si", "Si", "C", "C", "C", "C", "C", "Si", "Si", "Si", "Si", "Si", "C", "C", "C", "C", "C", "Si", "Si", "Si", "Si", "Si", "C", "C", "C", "C", "C", "Si", "Si", "Si", "Si", "Si", "C", "C", "C", "C", "C", "Si", "Si", "Si", "Si", "Si", "C", "C", "C", "C", "C", "Si", "Si", "Si", "Si", "Si", "C", "C", "C", "C", "C", "Si", "Si", "Si", "Si", "Si", "Pd", "Pd", "Pd", "Pd", "Pd", "Si", "Pd", "Pd", "Pd", "V", "V", "V", "Pd", "Pd", "Pd", "Pd", "Pd", "Pd", "Pd", "Pd", "Pd", "V", "V", "V", "Pd", "Pd", "Pd", "Pd", "Pd", "Pd"], "cartesian_positions_angstrom": [[-7.688, -1.348, -13.75], [-2.583, 3.918, -13.59], [-5.094, 1.214, -13.575], [-7.687, 1.203, -13.448], [-2.469, 1.263, -13.3], [-5.235, -1.419, -13.299], [-7.624, -2.522, -11.366], [-3.424, -0.258, -11.306], [-4.273, 2.398, -11.288], [-1.457, 2.915, -11.241], [-6.254, 0.19, -11.218], [-4.937, -1.108, -9.75], [-2.723, 1.558, -9.749], [-1.567, 4.742, -9.76], [-6.082, 2.017, -9.748], [-0.054, 1.724, -9.688], [-4.629, -0.897, -7.893], [-3.052, 1.765, -7.891], [-1.529, 4.454, -7.884], [-6.15, 1.787, -7.878], [-7.686, -0.89, -7.827], [-3.072, 3.548, -7.283], [-4.605, 0.885, -7.278], [-7.688, 0.894, -7.251], [-6.149, -1.774, -7.206], [-1.534, 0.888, -7.202], [-1.537, 0.886, -5.327], [-6.15, -1.777, -5.33], [-7.69, 0.894, -5.354], [-3.075, 3.549, -5.372], [-4.614, 0.887, -5.369], [-7.688, -0.883, -4.716], [-4.607, -0.887, -4.727], [-6.15, 1.772, -4.722], [-1.54, 4.435, -4.721], [-3.08, 1.776, -4.726], [-7.69, -0.888, -2.836], [-4.614, -0.888, -2.836], [-6.152, 1.776, -2.836], [-1.538, 4.44, -2.836], [-3.076, 1.776, -2.836], [-6.152, 0.0, -2.205], [-3.076, 0.0, -2.205], [-4.614, 2.664, -2.205], [0.0, 0.0, -2.205], [-1.538, 2.664, -2.205], [-6.152, 0.0, -0.312], [-3.076, 0.0, -0.312], [-4.614, 2.664, -0.312], [0.0, 0.0, -0.312], [-1.538, 2.664, -0.312], [-7.69, -0.888, 0.312], [-4.614, -0.888, 0.312], [-6.152, 1.776, 0.312], [-1.538, 4.44, 0.312], [-3.076, 1.776, 0.312], [-7.69, -0.888, 2.199], [-4.614, -0.888, 2.199], [-6.152, 1.776, 2.199], [-1.538, 4.44, 2.199], [-3.076, 1.776, 2.199], [-1.538, 0.888, 2.83], [-6.152, -1.776, 2.83], [-7.69, 0.888, 2.83], [-3.076, 3.552, 2.83], [-4.614, 0.888, 2.83], [-1.532, 0.888, 4.724], [-6.146, -1.776, 4.721], [-7.685, 0.887, 4.724], [-3.07, 3.552, 4.722], [-4.611, 0.889, 4.72], [-7.683, -0.89, 5.348], [-4.608, -0.887, 5.343], [-6.148, 1.776, 5.347], [-1.532, 4.44, 5.352], [-3.071, 1.775, 5.346], [-4.609, -0.886, 7.226], [-6.149, 1.774, 7.232], [-3.069, 1.775, 7.231], [-7.688, -0.891, 7.237], [-1.532, 4.441, 7.245], [-4.608, 2.665, 7.849], [-6.147, -0.006, 7.857], [-3.076, 0.003, 7.866], [-7.68, 2.662, 7.879], [-1.534, 2.662, 7.872], [-4.611, 2.667, 9.733], [-6.152, -0.012, 9.749], [-7.684, 2.651, 9.79], [-3.09, 0.013, 9.769], [-1.535, 2.661, 9.774], [-6.126, 1.756, 10.382], [-1.554, 4.439, 10.395], [-4.615, -0.899, 10.419], [-7.686, -0.893, 10.425], [-3.095, 1.786, 10.433], [-5.351, 1.482, 12.64], [-2.238, -0.63, 12.661], [-2.64, 2.033, 12.752], [-4.964, -1.179, 12.75], [-7.643, -0.941, 12.81], [-7.654, 1.673, 12.976], [-3.798, 0.41, 14.681], [-1.198, 3.174, 14.782], [-6.381, 2.942, 14.758], [-6.314, 0.259, 14.946], [-3.788, 3.065, 14.866], [-1.265, 0.528, 14.946], [-2.501, 1.776, 16.821], [-7.631, 1.731, 16.881], [-5.073, -0.978, 16.822], [-2.519, -0.882, 16.822], [-7.629, -0.935, 16.839], [-5.056, 1.683, 16.817], [-3.785, 3.051, 18.869], [-1.213, 0.429, 18.882], [-6.357, 0.389, 18.882], [-6.35, -2.289, 18.876], [-3.787, 0.399, 18.861], [-1.216, 3.07, 18.88], [-5.074, 1.721, 20.929], [-2.487, -0.938, 20.886], [-7.627, -0.924, 20.993], [-5.074, -0.938, 20.891], [-2.496, 1.722, 20.931], [-7.628, 1.739, 20.97]]}}], "notes_on_the_results": {"notes": ["the search could add or remove atoms at the chemical potentials given, as if from a reservoir, and the interface energy includes what that gained; had the two crystals been their only source, with pure elements left over, the same cells would give 1.48 J/m², or less if those elements reacted in turn"]}, "run_times": ["structure search with the learned potential PET-MAD, 3 runs (126 to 223 atoms): 739 to 1,472 s each on 16 vCPUs (AMD EPYC).", "r²SCAN relaxation in our DFT code, 3 runs (126 to 223 atoms): 295 to 933 s each on 16 vCPUs (AMD EPYC, Intel Xeon).", "r²SCAN single point in our DFT code (159 atoms): 1,396 s on 16 vCPUs (AMD EPYC).", "r²SCAN single point in our DFT code, 2 runs (126 to 223 atoms): 225 to 254 s each on 16 vCPUs (AMD EPYC)."]}